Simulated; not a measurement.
{"formula": "Hf4MnGa3", "space_group": "Pmm2", "property": "relaxed structure and formation energy", "method": {"name": "r²SCAN", "program": "dft", "known_error": "On magnetic metals in our tests, it missed measured formation enthalpies by 0.08 eV per atom and volumes by 2% on average. Its competing phases and elements may have used any of our builds. Put on one zero, their energies agreed within 0.13 meV per atom in nine of ten, but about one magnetic run in fifty ended in another state."}, "notes": ["A learned potential took the relaxation's first steps, and DFT finished it. No distortion of lower symmetry was looked for, except any that an order of spins or orbitals brings, so the crystal may be unstable against one.", "The values with spin–orbit coupling rest on a further run, with no atom moved and the spins started along c. All the others leave it out.", "The hull is built from a list of measured and predicted phases of these elements, in the same method. Most of those were relaxed by a learned potential and then loosely by DFT, which in a few left the potential's cell as it was.", "In our tests the cohesive energies of 22 transition metals missed by 0.4 eV per atom on average, and a compound carries its elements' errors in proportion.", "The states at the Fermi level are averaged over about 0.1 eV.", "A label such as Hf1 counts that element's sites, in the structure's order.", "The formation energy is relative to hcp Hf, antiferromagnetic δ-Mn (lower in r²SCAN than its usual form) and α-Ga.", "Our list of phases has no other structure of this formula, so none was compared.", "r²SCAN can give a metal moments that are too large, or that the real one lacks, and can choose the wrong order."], "structure": {"cell": {"a": 3.739, "b": 3.864, "c": 10.182}, "sites": [["Hf", "1a", 0, 0, 0], ["Hf", "1b", 0, 0.5, 0.2982], ["Hf", "1c", 0.5, 0, 0.5026], ["Hf", "1d", 0.5, 0.5, 0.7969], ["Mn", "1a", 0, 0, 0.7285], ["Ga", "1b", 0, 0.5, 0.5708], ["Ga", "1c", 0.5, 0, 0.2291], ["Ga", "1d", 0.5, 0.5, 0.0736]], "relaxed_in": "r²SCAN", "before_relaxation": {"source": "a calculated one from the Alexandria database", "space_group": "Pmm2", "cell": {"a": 3.4, "b": 4.128, "c": 10.34}, "sites": [["Hf", "1a", 0, 0, 0], ["Hf", "1b", 0, 0.5, 0.33], ["Hf", "1c", 0.5, 0, 0.5315], ["Hf", "1d", 0.5, 0.5, 0.813], ["Mn", "1a", 0, 0, 0.7479], ["Ga", "1b", 0, 0.5, 0.5981], ["Ga", "1c", 0.5, 0, 0.2481], ["Ga", "1d", 0.5, 0.5, 0.0927]]}}, "values": {"formation_energy_eV_per_atom": -0.433, "energy_above_hull_meV_per_atom": 71, "cohesive_energy_eV_per_atom": 5.08, "band_gap_eV": 0.0, "states_at_fermi_level_per_eV_per_atom": 0.59, "unenhanced_sommerfeld_coefficient_mJ_per_K2_per_mol_of_atoms": 1.39, "density_g_per_cm3": 11.04, "volume_Å3_per_atom": 18.39, "magnetic_order": "antiferromagnetic", "kind_of_order_is_decided_in_this_method": true, "net_moment_μB_per_formula_unit": 0.0, "formation_energy_with_spin_orbit_eV_per_atom": -0.434, "band_gap_with_spin_orbit_eV": 0.0, "states_at_fermi_level_with_spin_orbit_per_eV_per_atom": 0.6, "dimensions_of_bonding": 3, "is_polar": true, "nearest_neighbours_Å": {"Ga–Ga": 2.5, "Mn–Ga": 2.51, "Hf–Mn": 2.76, "Hf–Ga": 2.78}, "neighbours": {"Hf1": "1 Mn at 2.76 Å, 6 Ga (4 at 2.79 and 2 at 2.99 Å) and 8 Hf (4 at 3.39, 2 at 3.60 and 2 at 3.74 Å)", "Hf2": "7 Ga (5 at 2.78 and 2 at 2.95 Å) and 8 Hf (4 at 3.40, 2 at 3.60 and 2 at 3.74 Å)", "Hf3": "5 Ga at 2.78 Å, 2 Mn at 2.96 Å and 8 Hf (4 at 3.40, 2 at 3.57 and 2 at 3.74 Å)", "Hf4": "4 Mn at 2.78 Å, 3 Ga (1 at 2.82 and 2 at 2.97 Å) and 8 Hf (4 at 3.39, 2 at 3.57 and 2 at 3.74 Å)", "Mn": "2 Ga at 2.51 Å (101° apart) and 7 Hf (1 at 2.76, 4 at 2.78 and 2 at 2.96 Å)", "Ga1": "2 Mn at 2.51 Å (101° apart) and 7 Hf (5 at 2.78 and 2 at 2.97 Å)", "Ga2 and Ga3": "2 Ga at 2.50 Å (101° apart) and 7 Hf at 2.78 to 2.99 Å"}, "shortest_distances_of_other_pairs_Å": {"Mn–Mn": 3.74}, "lowest_mixture_of_other_formulas": [{"formula": "HfGa", "space_group": "I4_1/amd", "share_of_atoms": 0.562, "formation_energy_eV_per_atom": -0.604, "structure_is_by_analogy": true}, {"formula": "Hf5Ga3", "space_group": "P6_3/mcm", "share_of_atoms": 0.25, "formation_energy_eV_per_atom": -0.513, "structure_is_from": "the Materials Project"}, {"formula": "HfMn2", "space_group": "P6_3/mmc", "share_of_atoms": 0.188, "formation_energy_eV_per_atom": -0.192, "structure_is_from": "the Materials Project"}], "energy_above_that_mixture_meV_per_atom": 71}, "notes_on_the_results": {"notes": ["The HfGa in the mixture lies 29 meV per atom below a measured form, which is in space group Pbcm (COD 1522450)."]}, "run_times": {"relaxation_and_ground_state": ["The learned potential PET-OMat, first guess at the structure, which DFT may not use (8 atoms): 9 s on 4 vCPUs (Intel Xeon).", "r²SCAN single point, 12 runs (8 atoms, spin-polarised): from 21 s (72 k-points) to 41 s (320 k-points, light settings) on 4 vCPUs, summing to 6.3 min.", "r²SCAN single point, 14 runs (spin-polarised): from 17 s (16 atoms, 120 k-points, light settings) to 1.8 min (32 atoms, 80 k-points, light settings) on 16 vCPUs (AMD EPYC), summing to 6.9 min.", "r²SCAN relaxation, 4 runs (spin-polarised): from 22 s (8 atoms, 270 k-points, 2 steps) to 1.9 min (16 atoms, 308 k-points, 6 steps) on 16 vCPUs (AMD EPYC), summing to 3.7 min.", "r²SCAN single point (8 atoms, 240 k-points, spin-polarised, light settings): 68 s on 4 vCPUs (AMD EPYC).", "r²SCAN single point with band energies (16 atoms, 308 k-points, bands at 190 k-points, spin-polarised): 3.4 min on 16 vCPUs (Intel Xeon).", "r²SCAN single point with density of states (16 atoms, 70 k-points, 560-point k-mesh for the density of states, spin-polarised): 49 s on 16 vCPUs (AMD EPYC).", "r²SCAN+SOC single point with density of states (16 atoms, 70 k-points, 560-point k-mesh for the density of states): 2.8 min on 16 vCPUs (AMD EPYC).", "Together these used 5.2 vCPU-hours."]}}